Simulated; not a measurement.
{"formula": "AgCuSnF6", "space_group": "P-31c", "property": "a calculation that gave no result", "of": {"calculation": "magnetocrystalline anisotropy", "settings": {"functional": "r2SCAN", "self-consistent": false}}, "method": {"name": "magnetocrystalline anisotropy, for the crystal as relaxed in r²SCAN", "program": "dft"}, "notes": ["The remaining notes are on the crystal's structure and ground state.", "Without a U, r²SCAN can turn an insulating oxide or halide with moments into a metal.", "r²SCAN can give a metal moments that are too large, or that the real one lacks, and can choose the wrong order."], "caution": "The crystal's structure or ground state is in some doubt; see the notes after the results.", "structure": {"cell": {"a": 5.628, "c": 9.811}, "sites": [["Ag", "2b", 0, 0, 0], ["Cu", "2c", "1/3", "2/3", 0.25], ["Sn", "2d", "2/3", "1/3", 0.25], ["F", "12i", 0.0307, 0.3803, 0.6384]], "relaxed_in": "r²SCAN", "starting_structure": "a calculated one from the Alexandria database"}, "ground_state": {"method": "r²SCAN", "program": "dft", "energy_above_hull_meV_per_atom": 120, "magnetic_order": "ferromagnetic", "kind_of_order_is_decided_in_this_method": false}, "notes_on_the_results": {"notes": ["The anisotropy is not settled, since in r²SCAN the moments shrink to 0.08 μB or less, from 0.06 in the ground state.", "The remaining notes are on the crystal's structure and ground state.", "The magnetic order is undecided, since the lowest states are too close to rank with confidence."]}, "run_times": {"this_calculation": ["r²SCAN single point with force-theorem magnetic anisotropy (18 atoms, 196 k-points, spin-polarised): 49 s on 16 vCPUs (AMD EPYC)."]}}